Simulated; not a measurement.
{"formula": "LiGdMnO3", "space_group": "Cmcm", "property": "lattice thermal conductivity", "of": {"temperature_K": 300}, "method": {"name": "harmonic phonons by finite displacements in r²SCAN+U", "program": "Our DFT code for the forces and phonopy 4.13 for the interpolation, with our own scripts for the force constants and sums", "known_error": "In our tests of r²SCAN, 11 of 136 crystals with a measured structure had an imaginary mode, and in 7 crystals whose lowest mode was at 20i to 73i cm⁻¹, VASP's lay within 9 cm⁻¹ of it."}, "notes": ["Wavevectors q are in the reciprocal axes of the conventional cell. After ≡ comes the shortest equivalent one.", "The remaining notes are on the crystal's structure and ground state.", "In our tests on oxides, the gap in r²SCAN with a U missed measured ones by 0.5 eV on average, and was about as often too wide as too narrow.", "r²SCAN+U can choose the wrong magnetic order, or give one to a crystal that really has none."], "caution": "Some of these results are doubtful; see the notes after them.", "structure": {"cell": {"a": 3.35, "b": 13.89, "c": 6.185}, "sites": [["Li", "4c", 0, 0.35, 0.25], ["Gd", "4a", 0, 0, 0], ["Mn", "4c", 0, 0.7019, 0.25], ["O", "4c", 0, 0.4911, 0.25], ["O", "8f", 0, 0.1629, 0.4972]], "relaxed_in": "r²SCAN+U (U = 1.7 eV on Mn)", "starting_structure": "a calculated one from the Open Quantum Materials Database"}, "values": {"conductivity_W_per_m_K": null}, "ground_state": {"method": "r²SCAN+U", "program": "our DFT code", "energy_above_hull_meV_per_atom": 299, "magnetic_order": "ferrimagnetic", "kind_of_order_is_decided_in_this_method": false}, "notes_on_the_results": {"notes": ["No conductivity was calculated, since the Boltzmann equation needs every phonon to be real.", "With so small a gap the electrons are smeared by 0.15 eV, as a metal's are, which can put some of them across it.", "There are imaginary modes at 6 of the 6 wavevectors that were calculated. The lowest calculated mode is 207i cm⁻¹ at the zone-boundary point q = (1, 0, 0) ≡ (0, 1, 0). It has 91% of its kinetic energy on O, and moves the atoms mostly along c. O moves furthest. So the crystal would distort at 0 K, unless zero-point motion prevents it. Heat can make such a structure stable, which harmonic phonons can't show.", "The remaining notes are on the crystal's structure and ground state.", "The magnetic order is undecided, since the lowest states are too close to rank with confidence.", "The gap depends on the order: in r²SCAN+U and on the same k-points, another state, with opposed spins and no net moment, has a gap that is 0.37 eV wider."]}, "run_times": {"this_property": ["Our DFT code, r²SCAN+U single point, 55 runs (spin-polarised): from 18 s (12 atoms, 480 k-points) to 3.5 min (24 atoms, 240 k-points) on 16 vCPUs, summing to 1.7 h.", "phonopy, phonon spectrum and thermal properties from given force constants (12 atoms): 3 s on 4 vCPUs (Intel Xeon).", "phonopy, phonon density of states from given force constants (12 atoms): 2 s on 4 vCPUs (Intel Xeon).", "Together these used 27 vCPU-hours."]}}